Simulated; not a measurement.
{"formula": "KLiSb2Cl8", "space_group": "P-1", "property": "Bader charges", "method": {"name": "r²SCAN+rVV10, with Bader's analysis of the density", "program": "our DFT code", "known_error": "In our tests on over 100 crystals, our DFT code's and VASP's mean charges of an element differed by 0.01 e in the median, and by about 0.3 e at most, in perchlorates, where our DFT code's match a calculation with all the electrons."}, "notes": ["Sites are numbered by element in the order of the structure's list, and are given only where an element's atoms differ by 0.05 e or more.", "A Bader charge is not an oxidation state: in a salt it's usually smaller, and in an alloy it also counts how the atoms share the space.", "Our own script averages the atoms' charges, and gives any maximum of the density on a bond between two like atoms of a non-metal or metalloid to those atoms.", "The values leave out spin–orbit coupling.", "The remaining notes are on the crystal's structure and ground state.", "The gap of a halide in r²SCAN+rVV10 is typically 25 to 35% too narrow, by our tests."], "structure": {"cell": {"a": 5.96, "b": 6.43, "c": 8.876, "alpha": 92.75, "beta": 91.57, "gamma": 85.57}, "sites": [["K", "1a", 0, 0, 0], ["Li", "1b", 0, 0, 0.5], ["Sb", "2i", 0.496, 0.4943, 0.7346], ["Cl", "2i", 0.2078, 0.8226, 0.7083], ["Cl", "2i", 0.2708, 0.8594, 0.281], ["Cl", "2i", 0.2647, 0.3447, 0.535], ["Cl", "2i", 0.2605, 0.3814, 0.9312]], "relaxed_in": "r²SCAN+rVV10", "starting_structure": "a calculated one from the Alexandria database"}, "values": {"mean_charges_e": {"K": 0.87, "Li": 0.92, "Sb": 1.7, "Cl": -0.65}, "charges_of_unlike_sites_e": {"Cl1": -0.71, "Cl2": -0.69, "Cl3": -0.58, "Cl4": -0.61}, "mean_basin_volumes_Å3": {"K": 21.3, "Li": 4.0, "Sb": 22.2, "Cl": 32.8}}, "ground_state": {"method": "r²SCAN+rVV10", "program": "our DFT code", "energy_above_hull_meV_per_atom": 58, "magnetic_order": "none"}, "run_times": {"this_property": ["Our DFT code, r²SCAN+rVV10 single point with Bader charges (12 atoms, 120 k-points): 7 s on 16 vCPUs (AMD EPYC)."]}}